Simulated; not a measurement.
{"formula": "InAl7N8", "space_group": "Cm", "property": "point defect", "of": {"defect": "Al vacancy", "site": ["Al", "2a", 0.0872, 0, 0.6678]}, "method": {"name": "HSE06 supercell at one k-point, with the atoms relaxed from where r²SCAN left them after a search in PBEsol, and corrected for its size", "program": "VASP 6.6.1, with our DFT code for the band gap and the permittivities, and pydefect 0.10.1 for the correction", "known_error": "This sort of defect wasn't checked systematically, but donors' levels deeper than 0.1 eV were 0.3 eV from measured ones on average, and anion vacancies' 0.5 eV; it binds localised holes less deeply than our study in r²SCAN, by up to 2 eV in the widest gaps; those tests had no relaxation in the hybrid."}, "notes": ["At a charge of −1 or above, the vacancy's holes can bond the anions around it in many ways. So further starting structures brought those anions together, or moved one towards the empty site. The most promising new structures, if any, were also relaxed in r²SCAN, and count where it finds them clearly lower. A still lower one isn't ruled out.", "The remaining notes are on the crystal's structure and ground state.", "The gap in r²SCAN is typically 20 to 30% too narrow, by our tests."], "caution": "Some of these results are doubtful; see the notes after them.", "structure": {"cell": {"a": 10.17, "b": 6.314, "c": 7.463, "beta": 132.77}, "sites": [["In", "2a", 0, 0, 0], ["Al", "2a", 0.0872, 0, 0.6678], ["Al", "2a", 0.5007, 0, 0.0077], ["Al", "2a", 0.5767, 0, 0.6676], ["Al", "4b", 0.2497, 0.2528, 0.5039], ["Al", "4b", 0.3372, 0.2498, 0.1753], ["N", "2a", 0.2086, 0, 0.0022], ["N", "2a", 0.277, 0, 0.6696], ["N", "2a", 0.6919, 0, 0.0059], ["N", "2a", 0.7505, 0, 0.6437], ["N", "4b", 0.0273, 0.2674, 0.1858], ["N", "4b", 0.4389, 0.2528, 0.5055]], "relaxed_in": "r²SCAN", "starting_structure": "an ordered model of a disordered alloy, made by putting other elements into a structure from the Materials Project or the Crystallography Open Database and relaxing it with the learned potential PET-OMat"}, "values": {"host_band_gap_eV": 4.55, "stable_charges": null, "transition_levels": [{"charges": "+3/+2", "above_valence_band_eV": null, "below_conduction_band_eV": null}, {"charges": "+2/-2", "above_valence_band_eV": null, "below_conduction_band_eV": null}, {"charges": "-2/-3", "above_valence_band_eV": 2.58, "below_conduction_band_eV": 1.97}], "capture_of_a_carrier": {"charge_before": -2, "captures": "electron", "zero_phonon_line_eV": 1.97, "relaxation_energy_eV": 0.73, "mean_phonon_energy_meV": 71, "huang_rhys_factor": 10.2, "classical_barrier_to_nonradiative_capture_eV": 0.53, "emission_peak_if_radiative_eV": 1.25, "emission_width_at_300_K_eV": 0.57}}, "ground_state": {"method": "r²SCAN", "program": "our DFT code", "energy_above_hull_meV_per_atom": 46, "magnetic_order": "none"}, "notes_on_the_results": {"notes": ["Charges from +3 to −3 were calculated, in a supercell of 64 atoms whose images lie 9.8 Å apart. There, at one mean-value k-point, away from Γ, VASP relaxed 154 defect structures with PBEsol, and then, with r²SCAN, the best at each charge that the defect held. A relaxation stops, often at its first step in the second functional, once it is predicted to gain under 4 meV more in the first or 8 meV in the second, and that gain is counted. One that runs out of steps may have up to 50 meV left. The size correction (after Kumagai and Oba) uses a static permittivity of 8.2 to 9.5 by axis. Each of three sites of Al had its own search through the charges. The numbers here are for the site Al1, on which the defect costs least in r²SCAN, to within 0.1 eV, in mid-gap. Of the five sites that Al has, only three were calculated.", "VASP then relaxed the perfect cell and eight of the defect's structures in HSE06, on the same lattice. The perfect cell's atoms moved by up to 0.01 Å, which gained 0.01 eV, and the defect's structures were given the same moves beforehand. The valence-band top is the perfect cell's highest level, moved by r²SCAN's step from its k-point to the true top. The gap of 4.55 eV is HSE06's by our DFT code on r²SCAN's structure, plus the 0.02 eV by which relaxing widened it at the cell's k-point.", "With r²SCAN, VASP also ran the states that are stable or nearly so in a larger supercell, of 128 atoms whose images lie 12.0 Å apart, but not every run there finished and came to rest. So they all keep the first cell's energies.", "As the Fermi level rises through the gap, the defect's charge seems to go from +3 to +2, then −2, then −3. (+3/+2) isn't settled, and came out 0.56 eV above the valence-band top and 3.99 eV below the conduction-band bottom. (+2/−2) isn't settled: at a charge of +1, a further electron may well be held like the one before it, but this method can't show by how much. The charge of +2 may not be stable at all, since the state at a charge of −1 may lie lower. The charge of −2 may not be stable at all, since the state at a charge of +1 may lie lower. (−2/−3) lies 2.58 eV above the valence-band top and 1.97 eV below the conduction-band bottom.", "Counting from the valence-band top, the study from r²SCAN's energies, in HSE06's gap of 4.53 eV on r²SCAN's structure, has (+2/−2) unsettled at 1.30 eV; (−2/−3) at 2.88 eV. That study's energy at a charge of −2 isn't plain r²SCAN's, whose self-interaction tends to spread a carrier. The trapped hole's energy is taken from its orbital, as calculated in the same structure without that carrier. Not all of that study's levels are settled.", "At a charge of −3, its 4 nearest N (at first 1.89 to 1.92 Å away) move by 0.2 to 0.4 Å outwards. At a charge of −2, with one unpaired electron and 78% of the atoms' spin on one N, its 4 nearest N (at first 1.89 to 1.92 Å away) move about 0.3 Å outwards. At a charge of +2, with one unpaired electron and 62% of the atoms' spin on one N, one N atom nearby moves 2.4 Å, into the empty site, and then has 3 N at 1.46 Å. At a charge of +3, one N atom nearby moves 2.0 Å, into the empty site, and then has 3 N at 1.57 to 1.61 Å.", "The defect's own relaxation in HSE06 gained 0.02 eV at +3, 0.04 eV at +2, 0.01 eV at −2 and 0.01 eV at −3. With self-interaction taken out, the study in r²SCAN traps a hole 2.88 eV from the valence-band top, at a charge of −2. Methods can differ by half an eV or more on such a carrier, even on one structure.", "At a charge of −2 the defect can capture an electron from the conduction-band bottom, which frees 1.97 eV. The atoms then move, by 1.7 amu^½ Å in mass-weighted distance, and give 0.73 eV to phonons, so the emission peaks at 1.25 eV. Of that relaxation, 0.19 eV is the correction for the cell's size, mostly for the ions' polarisation beyond it. The motion and its forces are only those within the cell. By the forces that set off that motion, the phonons' mean energy is 71 meV, and so the Huang–Rhys factor is 10. That makes the band 0.54 eV wide at half its height in the cold, and 0.57 eV at 300 K. The two states' parabolas cross 0.53 eV up, which is the classical barrier to capture without light. Any error in HSE06's gap passes into these energies. Stiff modes rule the phonons' mean energy, so the Huang–Rhys factor is a lower bound. In our one test, HSE06 put the emission of C in GaN 0.6 eV too low.", "The levels on the other sites are only for information, and are from r²SCAN's energies, counted from HSE06's valence-band top. On Al5 it costs 0.03 eV more in mid-gap, and has (+3/+2) at 0.59 eV; (+2/0) at 0.93 eV; (0/−1) at 1.84 eV; (−1/−2) unsettled at 2.18 eV; (−2/−3) at 3.06 eV. On Al4 it costs 0.32 eV more in mid-gap, and has (+3/+2) at 0.99 eV; (+2/0) at 1.04 eV; (0/−1) at 1.87 eV; (−1/−2) unsettled at 2.39 eV; (−2/−3) at 3.16 eV.", "These further numbers aren't settled. States at a charge of +1, 0 and −1 aren't counted, since a carrier is held only weakly or loosely, and a distortion that wasn't calculated might trap it. If they are counted, then by HSE06's own states, at +3, +2, +1, 0, −1, −2 and −3, (+2/0) lies 0.90 eV above the valence-band top, the metastable (+2/+1) lies 0.94 eV above the valence-band top, (0/−1) lies 1.78 eV above the valence-band top, (−1/−2) lies 2.04 eV above the valence-band top and the uncounted state at a charge of +1 misses being stable by 0.03 eV.", "At a charge of +2 and +3 it has in effect become N on Al's site beside a vacancy of N. No barrier to that change was calculated, so a plain vacancy may persist, with other levels. Only the nearest neighbours are listed, so longer bonds may be left out. An element's sites are numbered in the order in which the structure lists them.", "The study in r²SCAN has these doubts, which the hybrid hasn't tested. With the Fermi level at the valence-band top, N on Al's site and a distant vacancy of N together cost 1.2 eV less, so there this vacancy may turn into such a pair.", "HSE06 often makes so wide a gap too narrow, by a few tenths of an eV or, in the widest, by over 2 eV, so levels may lie further from one edge or both than is given, and one just inside the true gap may be missed."]}, "run_times": {"this_property": ["Our DFT code, r²SCAN single point (16 atoms, 63 k-points): 10 s on 4 vCPUs (AMD EPYC).", "Our DFT code, HSE06 single point (16 atoms, 32 k-points): 27 s on 16 vCPUs (AMD EPYC).", "Our DFT code, r²SCAN single point with band energies (16 atoms, 108 k-points, bands at 4 k-points): 10 s on 4 vCPUs (AMD EPYC).", "Our DFT code, r²SCAN DFPT Γ-point phonons, permittivity and Born charges with their ground state (16 atoms, 63 k-points, further k-points of its own for the field's response): 34 s on 16 vCPUs (Intel Xeon).", "pydefect, finite-size charge corrections, 201 runs: 1 to 4 s each on 4 vCPUs, summing to 7.2 min.", "Its runs, timed or not, include those on the perfect crystal, and the semilocal search for the defect's structures."]}}